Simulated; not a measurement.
{"formula": "CsZnCl3", "space_group": "C2/m", "property": "Bader charges", "method": {"name": "r²SCAN+rVV10, with Bader's analysis of the density", "program": "our DFT code", "known_error": "In our tests on over 100 crystals, our DFT code's and VASP's mean charges of an element differed by 0.01 e in the median, and by about 0.3 e at most, in perchlorates, where our DFT code's match a calculation with all the electrons."}, "notes": ["Sites are numbered by element in the order of the structure's list, and are given only where an element's atoms differ by 0.05 e or more.", "A Bader charge is not an oxidation state: in a salt it's usually smaller, and in an alloy it also counts how the atoms share the space.", "Our own script averages the atoms' charges, and gives any maximum of the density on a bond between two like atoms of a non-metal or metalloid to those atoms.", "The remaining notes are on the crystal's structure and ground state.", "The gap of a halide in r²SCAN+rVV10 is typically 25 to 35% too narrow, by our tests."], "caution": "The crystal's structure or ground state is in some doubt; see the notes after the results.", "values": {"mean_charges_e": {"Cs": 0.88, "Zn": 1.15, "Cl": -0.68}, "charges_of_unlike_sites_e": {"Cl1": -0.64, "Cl2": -0.7}, "mean_basin_volumes_Å3": {"Cs": 37.4, "Zn": 12.5, "Cl": 33.1}}, "structure": {"cell": {"a": 11.266, "b": 9.698, "c": 5.467, "beta": 90.75}, "sites": [["Cs", "4i", 0.1802, 0, 0.271], ["Zn", "4g", 0, 0.3365, 0], ["Cl", "4i", 0.3927, 0, 0.777], ["Cl", "8j", 0.1167, 0.2121, 0.7634]], "relaxed_in": "r²SCAN+rVV10", "starting_structure": "a calculated one from the Open Quantum Materials Database"}, "ground_state": {"method": "r²SCAN+rVV10", "program": "our DFT code", "energy_above_hull_meV_per_atom": 12, "magnetic_order": "none"}, "notes_on_the_results": {"notes": ["The remaining notes are on the crystal's structure and ground state.", "The crystal lies 12 meV per atom above another structure of this formula, one from our own calculations in space group Pnma."]}, "run_times": {"this_property": ["Our DFT code, r²SCAN+rVV10 single point with Bader charges (10 atoms, 128 k-points): 10 s on 16 vCPUs (Intel Xeon)."]}}